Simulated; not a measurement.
{"formula": "La6Sb2Se3S", "space_group": "C2/m", "property": "electric field gradients and quadrupole couplings", "method": {"name": "r²SCAN+rVV10", "program": "dft", "known_error": "In our tests on 74 crystals, 83 quadrupole couplings of various elements lay typically 10% from the measured ones, and within 25% four times in five, though small ones can be far off."}, "notes": ["The gradients are for atoms at rest. Vzz is the tensor's principal value of largest size. A coupling is the size of eQVzz/h, for the isotope's tabulated quadrupole moment Q (Stone, IAEA, INDC(NDS)-0833, 2021). A site's number counts its element's sites in the structure's order.", "Spin–orbit coupling is left out, which can move the gradients at and beside Sb. In our tests it moved some heavy elements' by next to nothing, and Bi's in Bi₂Se₃ by over half."], "caution": "Some of these results are doubtful; see the notes after them.", "values": {"sites": {"La1": {"Vzz_1e21_V_per_m2": 4.99, "asymmetry": 0.27, "isotope": "139La", "quadrupole_coupling_size_MHz": 24.8, "highest_NQR_line_MHz": 5.28}, "La2": {"Vzz_1e21_V_per_m2": 0.7, "asymmetry": 0.67, "isotope": "139La", "quadrupole_coupling_size_MHz": 3.51, "highest_NQR_line_MHz": 0.715}, "La3": {"Vzz_1e21_V_per_m2": -5.66, "asymmetry": 0.12, "isotope": "139La", "quadrupole_coupling_size_MHz": 28.2, "highest_NQR_line_MHz": 6.03}, "Sb": {"Vzz_1e21_V_per_m2": 0.83, "asymmetry": 0.4, "Vzz_axis": "at 46° to its shortest bond (to La)", "isotope": "121Sb", "quadrupole_coupling_size_MHz": 10.9, "highest_NQR_line_MHz": 3.19}, "Se1": {"Vzz_1e21_V_per_m2": -4.67, "asymmetry": 0.17}, "Se2": {"Vzz_1e21_V_per_m2": 1.97, "asymmetry": 0.84}, "S": {"Vzz_1e21_V_per_m2": -1.32, "asymmetry": 0.11, "isotope": "33S", "quadrupole_coupling_size_MHz": 2.21, "highest_NQR_line_MHz": 1.11}}}, "structure": {"cell": {"a": 19.105, "b": 4.391, "c": 8.777, "beta": 103.26}, "sites": [["La", "4i", 0.1602, 0, 0.5718], ["La", "4i", 0.1633, 0, 0.0908], ["La", "4i", 0.4962, 0, 0.7359], ["Sb", "4i", 0.3345, 0, 0.1676], ["Se", "2a", 0, 0, 0], ["Se", "4i", 0.3297, 0, 0.6636], ["S", "2c", 0, 0, 0.5]], "relaxed_in": "r²SCAN+rVV10", "starting_structure": "a calculated one from the Alexandria database"}, "ground_state": {"method": "r²SCAN+rVV10", "program": "dft", "energy_above_hull_meV_per_atom": 26, "magnetic_order": "none"}, "notes_on_the_results": {"notes": ["At Sb, a coarser mesh of k-points changes the gradient by 6%.", "By Löwdin's projections, Sb's p orbital along the axis of Vzz holds 1.29 electrons, and the two across it 1.28 each on average. These counts move charge from anions to cations, so they compare only between sites with like neighbours, and to about 0.03 electron. In our tests an imbalance of under 0.2 electron followed the gradient poorly.", "At La1, La2, La3, Se1, Se2 and S, a coarser mesh of k-points may change the gradient by up to a quarter, or by 0.04 × 10²¹ V/m² where it is small.", "Where the asymmetry is near 1, Vzz's sign and axis say little."]}, "run_times": {"this_property": ["r²SCAN+rVV10 single point with electric field gradients, 2 runs (12 atoms): 26 s (288 k-points) and 34 s (648 k-points) on 16 vCPUs (AMD EPYC).", "r²SCAN+rVV10 single point (12 atoms, 288 k-points): 31 s on 16 vCPUs (AMD EPYC).", "Together these used 24 vCPU-minutes."]}}